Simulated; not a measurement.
{"material": "amorphous Ta₆₁Bi₂₉Al₁₀ oxide", "nominal_atomic_percent": {"Al": 3.22, "Bi": 9.32, "O": 67.85, "Ta": 19.61}, "how_its_cells_were_made": "The learned potential PET-MAD-S 1.6 cooled 6 melts of about 100 atoms (starting temperature 4100 to 4500 K) at 90 to 98 K/ps, with its pressure corrected to DFT's, to 45% of their starting temperature, and then to 300 K in a few ps. VASP, in r²SCAN+rVV10 without spin, then relaxed each glass's atoms and volume at 0 K. Springs kept the hot anions from pairing. So fast a quench leaves more disorder than a real glass has, and the composition may really crystallise or unmix.", "cell": "Number 4 of 6. One cell's values scatter about the glass's.", "atoms_in_the_cell": {"Al": 4, "Bi": 9, "O": 67, "Ta": 19}, "structure": {"method": "A learned potential's quench, last relaxed in r²SCAN+rVV10 by our DFT code.", "cubic_cell_side_angstrom": 11.329, "positions_angstrom": {"Al": [[3.39, 5.62, 2.89], [9.95, 7.15, 3.2], [10.66, 4.93, 1.08], [10.18, 5.31, 9.18]], "Bi": [[5.47, 9.51, 9.56], [3.67, 7.37, 5.75], [5.52, 10.21, 3.32], [1.75, 7.5, 8.99], [5.8, 3.42, 9.35], [9.62, 8.4, 8.64], [1.14, 2.09, 1.99], [7.9, 3.01, 6.5], [9.29, 10.49, 3.53]], "O": [[5.51, 7.41, 7.0], [7.68, 9.87, 4.9], [8.32, 2.59, 3.62], [4.67, 4.29, 0.28], [8.89, 1.65, 11.11], [10.46, 1.46, 2.02], [3.08, 10.31, 0.16], [6.85, 7.92, 9.4], [9.45, 10.75, 9.35], [0.58, 2.64, 4.1], [10.74, 6.62, 1.68], [1.24, 1.17, 11.12], [8.25, 6.52, 3.05], [5.99, 2.71, 5.67], [4.12, 3.31, 8.14], [3.79, 9.62, 7.78], [7.91, 7.56, 6.8], [4.33, 0.72, 6.21], [6.82, 2.54, 1.1], [10.76, 1.71, 6.19], [1.24, 8.82, 2.08], [5.12, 9.2, 5.17], [4.22, 0.7, 9.2], [10.81, 8.04, 4.46], [7.32, 1.8, 8.57], [3.37, 3.68, 5.46], [1.89, 1.91, 6.94], [10.64, 4.78, 10.72], [7.98, 0.25, 2.23], [8.04, 4.76, 5.32], [6.78, 10.99, 10.63], [2.68, 5.72, 10.02], [10.28, 5.36, 3.98], [5.46, 5.71, 9.44], [9.24, 4.03, 1.75], [9.65, 8.79, 2.29], [11.15, 6.7, 8.57], [8.6, 6.08, 8.94], [3.16, 6.54, 1.39], [5.93, 6.62, 0.77], [11.02, 10.37, 0.29], [9.75, 8.03, 10.79], [1.72, 10.79, 6.38], [0.33, 10.87, 4.37], [6.82, 4.45, 7.75], [2.67, 1.24, 4.28], [0.8, 4.3, 6.11], [1.88, 0.05, 9.1], [10.38, 9.56, 6.7], [1.25, 7.94, 11.11], [3.93, 9.11, 2.45], [0.29, 9.45, 9.08], [10.87, 1.46, 9.01], [2.02, 5.8, 3.97], [1.68, 8.12, 6.37], [0.65, 4.19, 2.07], [3.98, 1.73, 0.64], [6.64, 8.6, 2.68], [1.35, 3.76, 8.59], [6.53, 4.65, 2.74], [9.95, 3.96, 8.01], [3.76, 3.93, 2.75], [5.16, 1.78, 3.23], [4.79, 6.5, 3.57], [6.72, 10.11, 7.72], [3.04, 5.89, 7.26], [3.99, 7.99, 10.77]], "Ta": [[8.08, 0.63, 9.82], [1.08, 1.06, 5.3], [6.91, 6.46, 8.2], [10.94, 8.46, 0.76], [8.64, 1.96, 1.74], [2.78, 8.51, 1.12], [4.23, 6.06, 10.92], [4.38, 2.17, 4.94], [5.08, 2.99, 1.68], [8.27, 4.49, 3.5], [0.04, 11.11, 9.91], [0.63, 4.57, 4.25], [6.35, 6.76, 2.51], [0.39, 9.24, 5.58], [6.74, 8.99, 6.28], [3.2, 11.32, 7.57], [3.03, 0.63, 10.72], [11.32, 2.72, 7.74], [2.69, 4.08, 7.25]]}}, "density": {"method": "The volume that VASP's r²SCAN+rVV10 gave after the learned potential's quench.", "known_error": "It was 4% from the measured density (root mean square) in 45 oxide glasses and dense films.", "g_per_cm3": 7.42}, "thermal_conductivity": {"method": "Calculated by the harmonic theory of Allen and Feldman, in r²SCAN+rVV10 without spin, by our plane-wave PAW DFT code. That relaxed the cell's atoms again at its volume, to 0.003 eV/Å, and found its force constants by perturbation theory, at 500 eV and Γ. They were interpolated to 4×4×4 wavevectors, with the long-ranged forces of the Born charges. A mode's diffusivity sums its couplings to the others by the heat flux, and we gave that sum's delta function a Gaussian's standard deviation of 1.1 meV, which is four spacings of the lower half of the modes. The modes have Bose–Einstein statistics, and the structure is frozen at every temperature. Anharmonicity, the long free paths of sound waves, any electrons' heat and a film's interfaces are left out.", "known_error": "It usually reads low, and it failed its check on films. For about 55 bulk oxide glasses at room temperature, it gave a median 0.8 of the measured value, and 0.65 to 1.1 for eight in ten. About a quarter of those were measured as diffusivities, which we multiplied by our own heat capacities. For 19 oxide and nitride films the median was 0.8 too, but that range was 0.5 to 1.6, and it predicted the changes between one laboratory's films no better than assuming none. In–Zn and In–Ga–Zn oxides read 0.45 to 0.75, and no oxide of Hf or Zr could be checked. Other temperatures are nearly unchecked, and the cold values can be much lower still, as Si₃N₄'s was at 100 K.", "cautions": ["Some of these results are doubtful; see the notes after them."], "at_300_k_w_per_m_k": 0.526, "along_x_y_and_z_at_300_k_w_per_m_k": [0.528, 0.516, 0.533], "by_temperature_w_per_m_k": {"100 K": 0.279, "150 K": 0.37, "200 K": 0.437, "250 K": 0.488, "300 K": 0.526, "400 K": 0.576, "500 K": 0.605, "600 K": 0.623}, "notes_on_the_results": {"cautions": ["In this cell, some interpolated modes away from Γ are imaginary, and are left out."]}}, "dielectric_response": {"method": "Perturbation theory in r²SCAN+rVV10 by our DFT code, on a shifted 2×2×2 mesh, with the ions' part from the harmonic modes at Γ. One soft mode can dominate that part in a cell.", "known_error": "These weren't themselves checked against measurements. In 356 oxide cells both constants were a median 2% above those of a method in VASP, whose static constant erred by about 25% against measured oxides. That one was 1.6 to 1.8 times too high for five of nine films with much La or Zr, and only 0.4 to 0.6 of the four highest measured constants, those of Nb₂O₅, SrTa₂O₆, LaLuO₃ and a bismuth borate.", "electronic_dielectric_constant": 4.19, "static_dielectric_constant": 18.0, "mean_born_charges_e": {"Al": 3.23, "Bi": 4.36, "O": -2.4, "Ta": 5.7}}, "run_times": ["r²SCAN+rVV10 relaxation, perturbation theory with a field and Allen–Feldman sums in our DFT code (99 atoms): 641 s on 16 vCPUs (AMD EPYC)."]}